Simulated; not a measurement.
{"material": "amorphous Ta₂O₅ on monolayer MoS₂", "family": "amorphous insulators on monolayer channels", "design": {"channel": "MoS2", "host": "Ta", "guest": null, "share": 0.1, "nitrogen": 0}, "what": "one periodic stack of amorphous Ta₂O₅ and monolayer MoS₂, with two interfaces", "formula": "Mo12Ta30H8O79S24", "method": "A stack is periodic, with one perfect trigonal prismatic sheet of 12 formula units between the two faces of a film of the insulator. The film was melted and quenched alone by the learned potential PET-MAD, with every mass set to 25 u, and four hydrogens on each face, which extra anions balance (two H₂O in an oxide). Restraints kept it within 21 Å, the anions apart, and each hydrogen on an anion near its face. That potential, with D3's dispersion, laid the sheet on the film and set the stack's height. Then r²SCAN+rVV10 relaxed its atoms for up to about eight steps at Γ, and r²SCAN at one other k-point lined up the sheet and the film's middle by the potentials at their atoms. The insulator's edges are medians over 6 cells of the glass alone, which PET-MAD quenched and r²SCAN relaxed. They are from PBE0 with 1/ε∞ of exact exchange, in one snapshot of PET-MAD's zero-point and 300 K vibrations. The sheet is cut from the 2H crystal, as r²SCAN+rVV10 relaxes that. Its edges are the free sheet's in HSE06, each moved as spin–orbit coupling moves r²SCAN's. The code is our DFT code, but for the crystal, the spin–orbit shifts and the glass's ε∞, which are VASP's.", "check_against_measurements": {"summary": "This method failed its check, against 20 barriers for holes by photoemission on MoS₂ and WS₂ of one or more layers. A change of insulator was 1.31 eV off (root mean square), where 0.5 was allowed and predicting no change gives 1.28. The values were 1.0 eV off, and the worst, one each of TiO₂ and ZnO, 2.5 eV. Three changes of channel on silica were 0.95 eV off, against 0.57. Six conduction edges by internal photoemission were from 0.4 eV too low to 1.4 eV too high. These figures are from before hydrogen was tethered to the anions in the melt. The channel's gap, which the barrier for electrons subtracts, is unchecked, as are the density, the permittivity and the bonds.", "properties": {}}, "caveats": ["The barriers rest on the dipoles of the film's faces, which the potential and the assumed amount of hydrogen set, and the standard errors leave that out. The potential feels no long-range field, and nothing keeps a film unpolarised. So a stack's barriers are for the film's middle, between faces whose own can differ by 2 eV. An insulator that is grown on a sheet may meet it quite differently, and its screening of the sheet's gap isn't included.", "A stack has a gap if r²SCAN gives it over 0.3 eV at its one k-point. The others are averaged in, and the mean is unsound if they are the majority.", "By our own rule, a cell is partly crystallised if its cations' strongest Bragg peak is over half a perfect crystal's. Glassy ones have 0.15 to 0.4 of it, and some lie between.", "The hybrid's gaps of these glasses can miss those of real films by about 2 eV either way. Silica's is 9.9 eV against a measured 8.9 (Afanas'ev and Stesmans, 2000).", "The quick quench leaves defects in some films, such as molecules of water, or silicon with under four anions."], "this_stack": {"electron_barrier_ev": 0.623, "hole_barrier_ev": 2.968, "r2scan_gap_at_one_k_point_ev": 1.887}, "mean_of_all_stacks": {"electron_barrier_ev": 1.16, "hole_barrier_ev": 2.431, "percent_with_a_gap": 100.0}, "partly_crystallised": false, "strongest_bragg_peak_of_the_cations": 0.333, "closest_pair_across_without_hydrogen": {"atoms": "S–O", "angstrom": 2.86}, "hydrogens_on_no_anion": 0, "oxygens_with_two_or_more_hydrogens": 1, "quench_ps": 14.1, "structure_from_learned_potential": {"lattice_angstrom": [[11.0, 0.0, 0.0], [-5.5, 9.526, 0.0], [0.0, 0.0, 25.527]], "sites_fractional": [["Mo", 0.1429, 0.6582, 0.0599], ["S", 0.807, 0.3235, 0.0004], ["S", 0.809, 0.3243, 0.1215], ["Mo", 0.3093, 0.9911, 0.0603], ["S", 0.9749, 0.6571, 0.9995], ["S", 0.9765, 0.6583, 0.1209], ["Mo", 0.1413, 0.1573, 0.0602], ["S", 0.8094, 0.8248, 0.9996], ["S", 0.8093, 0.8252, 0.1215], ["Mo", 0.3102, 0.4924, 0.0603], ["S", 0.9748, 0.1574, 0.9993], ["S", 0.9748, 0.1576, 0.1212], ["Mo", 0.4765, 0.8251, 0.0599], ["S", 0.1434, 0.491, 0.9998], ["S", 0.1426, 0.4918, 0.121], ["Mo", 0.4751, 0.3239, 0.061], ["S", 0.1423, 0.9908, 0.9993], ["S", 0.1425, 0.9917, 0.1212], ["Mo", 0.6424, 0.6587, 0.0605], ["S", 0.3094, 0.3244, 0.9996], ["S", 0.3074, 0.3248, 0.1207], ["Mo", 0.8084, 0.9908, 0.0604], ["S", 0.4765, 0.6586, 0.999], ["S", 0.4767, 0.6604, 0.1208], ["Mo", 0.6416, 0.1565, 0.0609], ["S", 0.3094, 0.8249, 0.9991], ["S", 0.31, 0.825, 0.1208], ["Mo", 0.8085, 0.4908, 0.0607], ["S", 0.4762, 0.1583, 0.9997], ["S", 0.4753, 0.1569, 0.1216], ["Mo", 0.9756, 0.8245, 0.0604], ["S", 0.6408, 0.4907, 0.0005], ["S", 0.6422, 0.4919, 0.1217], ["Mo", 0.9751, 0.3239, 0.0604], ["S", 0.6426, 0.9916, 0.9993], ["S", 0.6421, 0.9903, 0.1214], ["O", 0.0337, 0.8083, 0.3357], ["O", 0.6661, 0.4123, 0.81], ["Ta", 0.9934, 0.6584, 0.2906], ["O", 0.8822, 0.6907, 0.2433], ["Ta", 0.3187, 0.3548, 0.2595], ["O", 0.4381, 0.7233, 0.4505], ["O", 0.4038, 0.6367, 0.7507], ["Ta", 0.8307, 0.8823, 0.6755], ["Ta", 0.5499, 0.8248, 0.5195], ["Ta", 0.7139, 0.0772, 0.3239], ["O", 0.4728, 0.9886, 0.6212], ["O", 0.1102, 0.4315, 0.4089], ["O", 0.3449, 0.5152, 0.2242], ["O", 0.3611, 0.8028, 0.5368], ["O", 0.5735, 0.6604, 0.5296], ["Ta", 0.2875, 0.5172, 0.4362], ["O", 0.456, 0.4726, 0.8716], ["O", 0.155, 0.6988, 0.4571], ["O", 0.003, 0.4894, 0.5248], ["O", 0.1018, 0.4342, 0.7086], ["Ta", 0.3031, 0.8734, 0.4769], ["O", 0.6967, 0.8761, 0.4591], ["O", 0.412, 0.2709, 0.2249], ["O", 0.8534, 0.4774, 0.3144], ["O", 0.2112, 0.2635, 0.6885], ["O", 0.5021, 0.4101, 0.5828], ["Ta", 0.087, 0.4304, 0.8594], ["Ta", 0.3167, 0.7705, 0.6177], ["O", 0.6917, 0.1552, 0.3921], ["Ta", 0.5412, 0.6108, 0.6031], ["O", 0.9461, 0.7524, 0.4387], ["O", 0.9848, 0.7326, 0.5415], ["O", 0.6194, 0.117, 0.2799], ["O", 0.082, 0.2529, 0.8665], ["O", 0.9194, 0.2569, 0.3342], ["Ta", 0.0868, 0.9044, 0.5801], ["O", 0.426, 0.5914, 0.3732], ["O", 0.2426, 0.3634, 0.7846], ["Ta", 0.9633, 0.4397, 0.3667], ["O", 0.7658, 0.521, 0.896], ["O", 0.3357, 0.7648, 0.6892], ["O", 0.9772, 0.3186, 0.6181], ["Ta", 0.9374, 0.2486, 0.6875], ["O", 0.9818, 0.8749, 0.643], ["Ta", 0.7658, 0.8536, 0.8203], ["O", 0.7607, 0.4991, 0.5161], ["O", 0.8824, 0.4722, 0.4249], ["Ta", 0.4904, 0.4341, 0.3834], ["O", 0.6717, 0.2716, 0.6015], ["O", 0.7025, 0.2096, 0.8718], ["O", 0.9719, 0.0203, 0.4402], ["Ta", 0.9562, 0.6081, 0.4851], ["O", 0.7157, 0.9759, 0.5464], ["O", 0.9716, 0.1764, 0.755], ["O", 0.7856, 0.8275, 0.3646], ["O", 0.7671, 0.0146, 0.8733], ["Ta", 0.6423, 0.5487, 0.8503], ["O", 0.6159, 0.8806, 0.7964], ["O", 0.5225, 0.983, 0.477], ["O", 0.4691, 0.4166, 0.3105], ["O", 0.858, 0.8811, 0.7446], ["O", 0.4557, 0.2285, 0.6678], ["O", 0.9555, 0.422, 0.8076], ["O", 0.6365, 0.855, 0.6875], ["O", 0.1817, 0.8216, 0.6146], ["Ta", 0.6202, 0.3507, 0.5499], ["O", 0.2222, 0.3315, 0.5828], ["O", 0.7223, 0.7435, 0.8807], ["Ta", 0.0319, 0.1692, 0.302], ["Ta", 0.3129, 0.2716, 0.6296], ["O", 0.2245, 0.9538, 0.5146], ["Ta", 0.5395, 0.1367, 0.4302], ["O", 0.5129, 0.0182, 0.7257], ["O", 0.5889, 0.8888, 0.3516], ["Ta", 0.0875, 0.1589, 0.8041], ["O", 0.2069, 0.5761, 0.6034], ["O", 0.2334, 0.0948, 0.6005], ["O", 0.9654, 0.442, 0.9065], ["O", 0.0695, 0.0605, 0.3449], ["Ta", 0.5616, 0.1392, 0.6652], ["O", 0.1281, 0.6747, 0.2389], ["O", 0.3397, 0.3758, 0.4321], ["Ta", 0.8862, 0.0376, 0.5025], ["Ta", 0.2778, 0.4592, 0.7226], ["O", 0.98, 0.2279, 0.5144], ["Ta", 0.5059, 0.8393, 0.7342], ["O", 0.3562, 0.997, 0.4136], ["O", 0.1057, 0.6049, 0.3387], ["O", 0.4124, 0.4989, 0.6592], ["O", 0.7112, 0.6994, 0.6343], ["O", 0.223, 0.1082, 0.7863], ["O", 0.5349, 0.2924, 0.3966], ["O", 0.9709, 0.9749, 0.547], ["O", 0.1346, 0.1927, 0.2396], ["O", 0.2602, 0.5737, 0.8644], ["O", 0.5357, 0.2227, 0.4966], ["Ta", 0.0997, 0.4074, 0.56], ["O", 0.6386, 0.5969, 0.409], ["Ta", 0.7981, 0.3889, 0.8542], ["O", 0.2534, 0.5011, 0.5066], ["O", 0.6863, 0.6651, 0.7902], ["O", 0.2027, 0.3479, 0.3176], ["Ta", 0.5991, 0.7603, 0.3976], ["Ta", 0.9616, 0.8837, 0.389], ["O", 0.4957, 0.7559, 0.5994], ["O", 0.7615, 0.2275, 0.6929], ["O", 0.8404, 0.0406, 0.2822], ["O", 0.8948, 0.0697, 0.6589], ["O", 0.9632, 0.9807, 0.8335], ["H", 0.1179, 0.6983, 0.2034], ["H", 0.4846, 0.2535, 0.2373], ["H", 0.8331, 0.7195, 0.22], ["H", 0.3011, 0.5695, 0.2338], ["H", 0.3888, 0.5065, 0.8671], ["H", 0.8506, 0.0639, 0.8945], ["H", 0.7271, 0.0799, 0.8701], ["H", 0.3132, 0.1665, 0.7705]]}, "structure_after_r2scan": {"lattice_angstrom": [[11.0, 0.0, 0.0], [-5.5, 9.526, 0.0], [0.0, 0.0, 25.527]], "sites_fractional": [["Mo", 0.1496, 0.6897, 0.0593], ["S", 0.8144, 0.3553, 0.9991], ["S", 0.816, 0.3559, 0.1211], ["Mo", 0.3156, 0.0226, 0.0592], ["S", 0.9818, 0.6886, 0.9982], ["S", 0.9836, 0.6896, 0.1205], ["Mo", 0.1481, 0.1889, 0.0589], ["S", 0.8158, 0.8561, 0.9986], ["S", 0.8158, 0.8554, 0.1209], ["Mo", 0.3165, 0.5236, 0.0592], ["S", 0.9805, 0.1885, 0.9981], ["S", 0.9823, 0.1893, 0.1206], ["Mo", 0.4826, 0.8558, 0.0594], ["S", 0.1501, 0.5233, 0.9989], ["S", 0.1495, 0.5227, 0.1204], ["Mo", 0.4818, 0.3555, 0.0597], ["S", 0.1486, 0.0222, 0.9979], ["S", 0.1494, 0.0234, 0.1204], ["Mo", 0.649, 0.6893, 0.0596], ["S", 0.3158, 0.3562, 0.9978], ["S", 0.3136, 0.3561, 0.1195], ["Mo", 0.8152, 0.0223, 0.0599], ["S", 0.4833, 0.6897, 0.9978], ["S", 0.4826, 0.6895, 0.1206], ["Mo", 0.6488, 0.1889, 0.0599], ["S", 0.3161, 0.8561, 0.9981], ["S", 0.3159, 0.8562, 0.1205], ["Mo", 0.8155, 0.5223, 0.0598], ["S", 0.4829, 0.1896, 0.9982], ["S", 0.4818, 0.1883, 0.1206], ["Mo", 0.9828, 0.8561, 0.0595], ["S", 0.6486, 0.5224, 0.9988], ["S", 0.6484, 0.5223, 0.1211], ["Mo", 0.982, 0.3559, 0.0595], ["S", 0.6491, 0.0228, 0.9984], ["S", 0.6485, 0.0218, 0.121], ["O", 0.9751, 0.7571, 0.3296], ["O", 0.7123, 0.4171, 0.8051], ["Ta", 0.942, 0.6024, 0.2888], ["O", 0.8313, 0.6166, 0.2367], ["Ta", 0.3147, 0.3748, 0.2624], ["O", 0.4291, 0.7312, 0.4545], ["O", 0.4075, 0.6322, 0.7516], ["Ta", 0.831, 0.8801, 0.672], ["Ta", 0.5514, 0.8213, 0.5217], ["Ta", 0.7176, 0.0645, 0.3257], ["O", 0.4761, 0.9828, 0.624], ["O", 0.0754, 0.4135, 0.4171], ["O", 0.2965, 0.5215, 0.2357], ["O", 0.3722, 0.8157, 0.5391], ["O", 0.5711, 0.6556, 0.5298], ["Ta", 0.258, 0.5221, 0.4401], ["O", 0.4793, 0.4418, 0.8656], ["O", 0.162, 0.6797, 0.4585], ["O", 0.999, 0.4787, 0.5253], ["O", 0.1058, 0.431, 0.7051], ["Ta", 0.3112, 0.867, 0.4735], ["O", 0.6864, 0.8628, 0.46], ["O", 0.4104, 0.3137, 0.2186], ["O", 0.8092, 0.4259, 0.3182], ["O", 0.2291, 0.2622, 0.6952], ["O", 0.4998, 0.4026, 0.5837], ["Ta", 0.1253, 0.4188, 0.8578], ["Ta", 0.3184, 0.7683, 0.6187], ["O", 0.6899, 0.1756, 0.3866], ["Ta", 0.5409, 0.6045, 0.6032], ["O", 0.9611, 0.7517, 0.439], ["O", 0.9948, 0.731, 0.5419], ["O", 0.6345, 0.0972, 0.2754], ["O", 0.0886, 0.226, 0.8671], ["O", 0.9244, 0.2363, 0.3416], ["Ta", 0.0968, 0.9069, 0.5774], ["O", 0.3899, 0.5928, 0.3768], ["O", 0.2248, 0.3677, 0.7887], ["Ta", 0.922, 0.4041, 0.3733], ["O", 0.7894, 0.503, 0.8952], ["O", 0.3399, 0.7599, 0.6897], ["O", 0.971, 0.3147, 0.619], ["Ta", 0.9364, 0.2448, 0.6894], ["O", 0.9848, 0.8807, 0.6375], ["Ta", 0.775, 0.8358, 0.8191], ["O", 0.7682, 0.5035, 0.524], ["O", 0.8572, 0.4621, 0.4308], ["Ta", 0.4346, 0.4145, 0.3791], ["O", 0.6626, 0.2575, 0.5993], ["O", 0.7452, 0.2012, 0.858], ["O", 0.9501, 0.0091, 0.4329], ["Ta", 0.9574, 0.6002, 0.4874], ["O", 0.7207, 0.9747, 0.5455], ["O", 0.9744, 0.1701, 0.7544], ["O", 0.7636, 0.7974, 0.3692], ["O", 0.7751, 0.9901, 0.8733], ["Ta", 0.6704, 0.5345, 0.8488], ["O", 0.6264, 0.8667, 0.7947], ["O", 0.5253, 0.9965, 0.4736], ["O", 0.48, 0.4579, 0.3068], ["O", 0.8611, 0.8728, 0.7397], ["O", 0.4599, 0.2262, 0.6701], ["O", 0.0044, 0.4409, 0.8063], ["O", 0.6377, 0.8536, 0.686], ["O", 0.1875, 0.8257, 0.6159], ["Ta", 0.6193, 0.3462, 0.549], ["O", 0.2166, 0.3251, 0.5887], ["O", 0.7416, 0.7262, 0.8794], ["Ta", 0.039, 0.1529, 0.3126], ["Ta", 0.3198, 0.2703, 0.6323], ["O", 0.2313, 0.9471, 0.5114], ["Ta", 0.527, 0.1407, 0.4246], ["O", 0.5165, 0.0139, 0.7278], ["O", 0.5839, 0.8855, 0.3562], ["Ta", 0.0926, 0.1455, 0.803], ["O", 0.2033, 0.5743, 0.6037], ["O", 0.2432, 0.0977, 0.5989], ["O", 0.9936, 0.4193, 0.9038], ["O", 0.0811, 0.029, 0.3455], ["Ta", 0.5638, 0.1346, 0.6669], ["O", 0.0834, 0.6122, 0.241], ["O", 0.3029, 0.3761, 0.435], ["Ta", 0.8878, 0.0351, 0.4997], ["Ta", 0.2781, 0.4559, 0.7238], ["O", 0.9846, 0.224, 0.5142], ["Ta", 0.5114, 0.8359, 0.7353], ["O", 0.3498, 0.9827, 0.4099], ["O", 0.0602, 0.5641, 0.3415], ["O", 0.4135, 0.4961, 0.6595], ["O", 0.7133, 0.6949, 0.6326], ["O", 0.2501, 0.126, 0.7903], ["O", 0.4762, 0.2675, 0.3897], ["O", 0.9795, 0.971, 0.5397], ["O", 0.1288, 0.2067, 0.248], ["O", 0.2962, 0.5486, 0.8768], ["O", 0.5429, 0.2395, 0.489], ["Ta", 0.0979, 0.4006, 0.5629], ["O", 0.5886, 0.5665, 0.4105], ["Ta", 0.8393, 0.386, 0.8508], ["O", 0.255, 0.5041, 0.5115], ["O", 0.7031, 0.6526, 0.7882], ["O", 0.2289, 0.3231, 0.3332], ["Ta", 0.5799, 0.7449, 0.4004], ["Ta", 0.9476, 0.8609, 0.3867], ["O", 0.4957, 0.7502, 0.6003], ["O", 0.7617, 0.2271, 0.6947], ["O", 0.8497, 0.0201, 0.2927], ["O", 0.8958, 0.0704, 0.658], ["O", 0.9751, 0.9604, 0.8262], ["H", 0.0739, 0.6363, 0.2054], ["H", 0.4708, 0.2758, 0.2264], ["H", 0.7826, 0.628, 0.2074], ["H", 0.2321, 0.5582, 0.2388], ["H", 0.4165, 0.4818, 0.8707], ["H", 0.8523, 0.0354, 0.898], ["H", 0.7454, 0.0629, 0.8647], ["H", 0.3458, 0.1886, 0.7804]]}, "definitions": "The barrier for holes is the channel's valence edge less the insulator's, and that for electrons is the insulator's conduction edge less the channel's. By our own rule, the glass's valence edge passes over one filled level for every 20 anions, which in oxides usually puts it 0.2 to 0.7 eV under the highest, and with nitrogen can put it further. Its conduction edge passes over up to as many empty levels that are spread over fewer than ten atoms.", "run_times": ["r²SCAN and HSE06 on the channel in our DFT code, 2 runs (3 to 12 atoms): 8 to 30 s each on 16 vCPUs (AMD EPYC, Intel Xeon).", "melt, quench and vibrations of the glass with PET-MAD, 6 runs (98 atoms): 900 to 1,981 s each on 4 vCPUs (AMD EPYC, Intel Xeon).", "r²SCAN relaxation of the glass in our DFT code, 6 runs (98 atoms): 135 to 507 s each on 16 vCPUs (AMD EPYC, Intel Xeon).", "levels of the glass in our DFT code, once with HSE06 and twice with dielectric-dependent PBE0, 6 runs (98 atoms): 205 to 414 s each on 16 vCPUs (AMD EPYC).", "melt and quench of the film with PET-MAD, 16 runs (117 atoms): 723 to 2,313 s each on 4 vCPUs (AMD EPYC, Intel Xeon).", "relaxation of the sheet on the film with PET-MAD and D3, 16 runs (153 atoms): 274 to 653 s each on 4 vCPUs (AMD EPYC, Intel Xeon).", "r²SCAN+rVV10 relaxation of the stack in our DFT code, 16 runs (153 atoms): 65 to 194 s each on 16 vCPUs (AMD EPYC, Intel Xeon)."]}